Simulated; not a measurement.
{"formula": "Sr2AgSn3", "space_group": "Pmm2", "property": "optical response and colour of a metal", "method": {"name": "r²SCAN", "program": "dft", "known_error": "In our tests on 21 metals, its reflectance near 633 nm missed the measured one by 4 percentage points in the median, but by 19 to 28 in copper, TiN and AuAl₂, and in an earlier test by 38 in VN."}, "notes": ["The spectrum is that of independent particles, without local fields or spin–orbit coupling. The free electrons' damping isn't calculated, but taken as 0.1 eV. The transitions between bands are smeared by 0.1 eV, and their lifetimes, which would smooth peaks and dips, are left out.", "A reflectance is a flat surface's at normal incidence, and the colour is that of its mirror reflection in daylight. They and ε are means over polarisations. The film is free-standing and has that mean ε, and the sunlight is AM1.5G. The sphere is far smaller than the wavelength, and a value for a range is a mean over photon energy. The dip is the lowest clear local minimum from 390 to 750 nm, and its place is only rough.", "The lowest plasmon is taken as the first energy at which ε₁ rises through zero with an ε₂ under 2, or under 5 if that zero is sharp. The strongest peak of energy loss can lie far higher. Over 8 eV ε₁ often grazes zero, so the plasmon can be many eV wide, and another zero could have counted. Its energy hasn't been tested against measurement."], "structure": {"cell": {"a": 4.745, "b": 4.829, "c": 8.143}, "sites": [["Sr", "1a", 0, 0, 0], ["Sr", "1b", 0, 0.5, 0.4975], ["Ag", "1c", 0.5, 0, 0.3188], ["Sn", "1c", 0.5, 0, 0.6492], ["Sn", "1d", 0.5, 0.5, 0.18], ["Sn", "1d", 0.5, 0.5, 0.8364]], "relaxed_in": "r²SCAN", "starting_structure": "a calculated one from the Alexandria database"}, "values": {"unscreened_plasma_energy_of_free_electrons_eV": 2.89, "least_unscreened_plasma_energy_over_polarisations_eV": 2.16, "polarisation_of_plasmon_and_onset": "along b", "lowest_plasmon_eV": 11.08, "interband_onset_eV": null, "reflectance_percent": {"450 nm": 47, "550 nm": 50, "633 nm": 44, "650 nm": 44}, "permittivity_at_633_nm": {"ε1": 6.0, "ε2": 20}, "dip_in_reflectance": {"wavelength_nm": 420, "reflectance_percent": 46}, "interband_ε2": {"0.5 eV": 17, "0.75 eV": 18, "1 eV": 11, "1.25 eV": 15, "1.5 eV": 13, "2 eV": 20, "3 eV": 11, "5 eV": 5.0}, "colour_CIELAB": {"L*": 75, "a*": -5, "b*": 2, "C*": 5}, "sunlight_absorbed_by_an_opaque_piece_percent": 53, "daylight_through_a_10_nm_film_percent": 24, "width_of_hyperbolic_range_eV": 0.0, "absorption_of_a_small_sphere_in_water_um2_per_um3": {"400 to 700 nm": 12, "700 to 1350 nm": 7.3}, "mean_interband_ε2_from_800_to_2500_nm": 15}, "ground_state": {"method": "r²SCAN", "program": "dft", "energy_above_hull_meV_per_atom": 39, "magnetic_order": "none"}, "notes_on_the_results": {"notes": ["The free electrons' plasma energy is 2.89 eV (3.1 along a, 3.3 along b and 2.2 along c). The plasmon is given for light polarised along b, where the crystal conducts best. That polarisation's ε₁ first rises through zero at 0.55 eV, but with an ε₂ of 22 that is too damped to count as a plasmon. The lowest zero that is sharp, or has little loss, is the plasmon at 11.08 eV.", "Up to 8 eV, the mean ε₂ of the transitions between bands has local peaks of 18 at 0.6 eV and 20 at 1.9 eV. For light polarised along b, the ε₂ of the transitions between bands is already over 1 at 0.3 eV, the lowest energy that is looked at, so no onset is given. A clear window, in which it stays under 1 just above the plasmon, is looked for only where the plasmon lies under 5 eV.", "At 633 nm, by axis, ε is 6.5 + 2.5i along a, 5.5 + 22i along b and 6.0 + 36i along c. Depending on the polarisation, it reflects 21% along a, 52% along b and 61% along c, a contrast of 39 points by the unrounded values.", "Between 0.5 and 5 eV, a small sphere of it in water absorbs with its most prominent peak at 1.02 eV, where its cross-section for each volume is 13 μm² per μm³ and ε is −3.0 + 3.5i for the polarisation that absorbs most. By 5 eV that cross-section has risen further, to 101. The sphere's plasmon needs ε₁ near −3.5 and a small ε₂.", "From 2.07 eV to 4.79 eV, ε₁ is negative for one polarisation and positive for another, and that is the widest of several such stretches. But to count as hyperbolic it has to be larger in size than ε₂ in both, and no such range is 0.05 eV wide. Within that stretch it comes nearest at 3.46 eV, where ε is 6.5 + 9.6i along a, −6.6 + 9.8i along b and −4.1 + 12i along c."]}, "run_times": {"this_property": ["r²SCAN single point with independent-particle optics (6 atoms, 336 k-points, 168-point k-mesh for the optics, 102 bands, k·p interpolation between the k-points): 99 s on 4 vCPUs (Intel Xeon)."]}}